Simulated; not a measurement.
{"formula": "BaMn2As2", "space_group": "I4/mmm", "property": "relaxed structure and ground state", "method": {"name": "LDA", "program": "dft", "in_general": "The crystal is relaxed with density functional theory in a plane-wave PAW code, using LDA, the local density approximation, with spin. DFT starts from a learned potential's guess (PET-MAD or PET-OMat) where that lies near the starting structure, and from the starting structure too where the guess goes far. A few collinear magnetic orders are tried wherever a moment survives, and the relaxation keeps the starting symmetry unless such an order lowers it. All this is at 0 K, for perfectly ordered crystals, without zero-point energy, spin–orbit coupling, a Hubbard U or long-range dispersion forces.", "caveats": ["Its PAW files were made for PBE, and in tests two programs' LDA formation energies typically differed by 0.01 eV per atom, and by 0.02 in oxides."]}, "structure": {"cell": {"a": 3.79, "c": 13.073}, "sites": [["Ba", "2a", 0, 0, 0], ["Mn", "4d", 0, 0.5, 0.25], ["As", "4e", 0, 0, 0.3547]], "relaxed_in": "LDA", "starting_structure": "a calculated one from the Materials Project", "before_relaxation": {"space_group": "I4/mmm", "cell": {"a": 4.264, "c": 13.381}, "sites": [["Ba", "2a", 0, 0, 0], ["Mn", "4d", 0, 0.5, 0.25], ["As", "4e", 0, 0, 0.3619]]}}, "values": {"volume_Å3_per_atom": 18.77, "density_g_per_cm3": 7.02, "formation_energy_eV_per_atom": -0.55, "band_gap_eV": 0.0, "magnetic_order": "ferromagnetic", "net_spin_moment_μB_per_formula_unit": 3.01, "largest_atomic_spin_moment_μB": 1.53}, "notes_on_the_results": {"notes": ["Relaxed BaMn₂As₂: space group I4/mmm, 5 atoms in the primitive cell, 18.77 Å³ per atom, 7.02 g/cm³", "Neighbours: Ba has 8 As at 3.28 Å [BaAs₈ cube]. Mn has 4 As at 2.34 Å and 4 Mn at 2.68 Å [MnAs₄ tetrahedron]. As has 4 Mn at 2.34 Å and 4 Ba at 3.28 Å. The shortest Ba–Mn distance is 3.78 Å and Ba–Ba 3.79 Å.", "DFT ends in this structure both from the starting structure and from a learned potential's guess.", "Formation energy: −0.550 eV per atom, from bcc Ba (space group Im-3m), α-Mn (space group I-43m) and grey As (space group R-3m).", "Magnetism: undecided, since the lowest states are too close to rank with confidence. One has opposed spins and no net moment, and the results here are for another, which is ferromagnetic, with a net moment of 3.01 μB per formula unit (μ₀M = 0.374 T). The moments within atomic spheres, whose radii are about 0.4 of each atom's shortest bond and so grow with it, are Ba −0.04, Mn 1.53, As −0.05 μB.", "This is the lowest state found from 19 collinear starts. On the structure relaxed from parallel spins, rougher runs with fewer k-points give the states these energies in meV per Mn, by the share of Mn–Mn pairs that are opposed: parallel, 0; none at 2.68 Å and all at 6.54 Å, +6.8; 1/4 at 2.68 Å and none at 6.54 Å, +44; half at 2.68 Å and half at 6.54 Å, +47; all at 2.68 Å and all at 6.54 Å (2.1 μB on Mn), +62. With each relaxed and with the full k-points, the best other state lies 3.1 meV per Mn higher. The list leaves out further states, from +69 up.", "Band gap (LDA): none, so it is a metal. The density of states at the Fermi level, averaged over about 0.1 eV, is 0.73 per eV per atom. Its spin polarisation is 23%, in favour of the minority spin."]}, "run_times": {"this_calculation": ["LDA single point, 26 runs: from 7 s (5 atoms, 400 k-points, light settings) to 19 s (10 atoms, 486 k-points, spin-polarised) on 4 vCPUs (AMD EPYC), summing to 5.0 min.", "LDA single point, 2 runs (spin-polarised, light settings): 13 s (10 atoms, 288 k-points) and 14 s (20 atoms, 128 k-points) on 16 vCPUs (Intel Xeon).", "LDA relaxation, 6 runs (5 atoms, spin-polarised): from 7 s (147 k-points, 2 steps) to 34 s (400 k-points, 6 steps) on 4 vCPUs (AMD EPYC), summing to 89 s.", "LDA relaxation (10 atoms, 486 k-points, spin-polarised, 4 steps): 11 s on 16 vCPUs (AMD EPYC).", "LDA single point with band energies (5 atoms, 972 k-points, bands at 210 k-points, spin-polarised): 36 s on 4 vCPUs (AMD EPYC).", "Together these used 38 vCPU-minutes."]}}